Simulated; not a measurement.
{"formula": "Pd2CuAg2", "space_group": "C2/c", "property": "optical response and colour of a metal", "method": {"name": "r²SCAN", "program": "dft", "known_error": "In our tests on 21 metals, its reflectance near 633 nm missed the measured one by 4 percentage points in the median, but by 19 to 28 in copper, TiN and AuAl₂, and in an earlier test by 38 in VN."}, "notes": ["The spectrum is that of independent particles, without local fields or spin–orbit coupling. The free electrons' damping isn't calculated, but taken as 0.1 eV. The transitions between bands are smeared by 0.1 eV, and their lifetimes, which would smooth peaks and dips, are left out.", "A reflectance is a flat surface's at normal incidence, and the colour is that of its mirror reflection in daylight. They and ε are means over polarisations. The film is free-standing and has that mean ε, and the sunlight is AM1.5G. The sphere is far smaller than the wavelength, and a value for a range is a mean over photon energy.", "r²SCAN puts the filled d bands of Cu and Ag too high, so any transitions from them begin too low, in a true metal by some tenths of an eV.", "The lowest plasmon is taken as the first energy at which ε₁ rises through zero with an ε₂ under 2, or under 5 if that zero is sharp."], "structure": {"cell": {"a": 12.37, "b": 4.776, "c": 5.38, "beta": 106.73}, "sites": [["Pd", "8f", 0.0948, 0.092, 0.4506], ["Cu", "4e", 0, 0.5933, 0.25], ["Ag", "8f", 0.1956, 0.4127, 0.1482]], "relaxed_in": "r²SCAN", "starting_structure": "a calculated one from the Alexandria database"}, "values": {"unscreened_plasma_energy_of_free_electrons_eV": 5.57, "least_unscreened_plasma_energy_over_polarisations_eV": 5.39, "polarisation_of_plasmon_and_onset": "none, as they are those of the mean ε", "lowest_plasmon_eV": null, "interband_onset_eV": null, "reflectance_percent": {"450 nm": 54, "550 nm": 58, "633 nm": 59, "650 nm": 59}, "permittivity_at_633_nm": {"ε1": -5.9, "ε2": 17}, "interband_ε2": {"0.5 eV": 31, "0.75 eV": 25, "1 eV": 23, "1.25 eV": 22, "1.5 eV": 20, "2 eV": 17, "3 eV": 9.9, "5 eV": 4.7}, "plasmonic_quality_−ε1/ε2_at_633_nm": 0.34, "colour_CIELAB": {"L*": 81, "a*": 0, "b*": 3, "C*": 3}, "sunlight_absorbed_by_an_opaque_piece_percent": 36, "daylight_through_a_10_nm_film_percent": 27, "width_of_hyperbolic_range_eV": 0.0, "absorption_of_a_small_sphere_in_water_um2_per_um3": {"400 to 700 nm": 20, "700 to 1350 nm": 5.9}, "mean_interband_ε2_from_800_to_2500_nm": 23}, "ground_state": {"method": "r²SCAN", "program": "dft", "energy_above_hull_meV_per_atom": 62, "magnetic_order": "none"}, "notes_on_the_results": {"notes": ["The free electrons' plasma energy is 5.57 eV (5.7 along b, 5.6 at 31° from c and 5.4 at 14° from a). The mean ε₁ first rises through zero at 7.05 eV, but with an ε₂ of 2.1 that is too damped to count as a plasmon. With such a loss a zero counts only if its width is under a fifth of its energy, and this one's width is 3.30 eV. The mean ε has no plasmon up to 24 eV.", "The mean ε₂ of the transitions between bands is already over 1 at 0.3 eV, the lowest energy that is looked at, so no onset is given.", "At 633 nm, depending on the polarisation, the reflectance runs from 58 to 60%, a contrast of 2 points.", "The absorption of a small sphere of it in water has no strong, clear peak between 0.5 and 5 eV, but rises to 102 μm² per μm³ by 5 eV. The sphere's plasmon needs ε₁ near −3.5 and a small ε₂.", "From 7.02 eV to 7.11 eV, ε₁ is negative for one polarisation and positive for another. But to count as hyperbolic it has to be larger in size than ε₂ in both, and no such range is 0.05 eV wide. Within that stretch it comes nearest at 7.06 eV, where ε is −0.06 + 2.2i at 24° from a and 0.06 + 2.1i along b."]}, "run_times": {"this_property": ["r²SCAN single point with independent-particle optics (10 atoms, 420 k-points, 210-point k-mesh for the optics, 162 bands, k·p interpolation between the k-points): 83 s on 16 vCPUs (Intel Xeon)."]}}